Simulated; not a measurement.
{"formula": "Rb3La2InS6", "space_group": "C2/m", "property": "band gap", "method": {"name": "HSE06, without phonons or spin–orbit coupling, but for the values that name the coupling", "program": "dft", "known_error": "In our tests on 150 semiconductors to which it gave 1 to 4 eV, HSE06 missed the measured gap by 0.3 eV on average, and was up to about 1 eV too narrow in ionic ones."}, "notes": ["HSE06's band edges were sought on its k-mesh, at points where the ground state's bands lie at or near their edges, and where its own levels pointed to a narrower gap. So a place that symmetry doesn't fix is usually taken from those bands, and is only rough.", "Coordinates of k are in the reciprocal axes of the conventional cell."], "structure": {"cell": {"a": 7.208, "b": 12.489, "c": 8.013, "beta": 107.53}, "sites": [["Rb", "2a", 0, 0, 0], ["Rb", "4g", 0, 0.3308, 0], ["La", "4h", 0, 0.1663, 0.5], ["In", "2d", 0, 0.5, 0.5], ["S", "4i", 0.2525, 0, 0.6983], ["S", "8j", 0.2227, 0.3431, 0.6971]], "relaxed_in": "r²SCAN+rVV10", "starting_structure": "a calculated one from the Alexandria database"}, "values": {"band_gap_eV": 2.95, "gap_type": "indirect", "valence_top_at": "Γ", "conduction_bottom_at": "near k = (0.33, 1, −0.4)", "least_direct_gap_eV": 3.03, "least_direct_gap_at": "Γ", "band_gap_with_spin_orbit_eV": 2.92}, "ground_state": {"method": "r²SCAN+rVV10", "program": "dft", "energy_above_hull_meV_per_atom": 63, "band_gap_eV": 2.41, "magnetic_order": "none"}, "notes_on_the_results": {"notes": ["The gap with spin–orbit coupling is HSE06's, less the 0.03 eV that the coupling takes from the gap in r²SCAN on this structure."]}, "run_times": {"this_property": ["HSE06 single point with band energies (12 atoms, 30 k-points, bands at 7 k-points): 30 s on 16 vCPUs (Intel Xeon).", "r²SCAN single point, 2 runs (12 atoms): 14 s (30 k-points) and 30 s (108 k-points) on 4 vCPUs (Intel Xeon).", "r²SCAN single point with band energies (12 atoms, 30 k-points, bands at 77 k-points): 12 s on 16 vCPUs (Intel Xeon).", "r²SCAN single point with band energies (12 atoms, 30 k-points, bands at 15 k-points): 14 s on 4 vCPUs (Intel Xeon).", "r²SCAN+SOC single point with band energies (12 atoms, 30 k-points, with a search for the band edges over many further k-points): 22 s on 16 vCPUs (Intel Xeon).", "Together these used 21 vCPU-minutes.", "Of these, the runs added for a study of the band edges with spin–orbit coupling (methods run: r²SCAN, r²SCAN+SOC) used 13 vCPU-minutes.", "A calculation may also rest on runs that weren't added for it."]}}